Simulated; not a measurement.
{"title": "Al(CH₃)₃(g) → Al(CH₃)₂* + CH₃*, at two top atoms that face each other across a trough (bare Ga and bare N) on GaN(10-10)", "sort": "dissociative adsorption", "process": "epitaxy on GaN from the vapour, or its doping, pretreatment or contamination", "equation": "Al(CH₃)₃(g) → Al(CH₃)₂* + CH₃*", "surface": "GaN(10-10): the unreconstructed m-plane. It is clean. The site is two top atoms that face each other across a trough (Ga and N), which are bare. In the equation, * marks a group on the surface.", "molecules": ["trimethylaluminium"], "series": [{"series": "dissociative adsorption, as the site changes (reaction: Al(CH₃)₃(g) → Al(CH₃)₂* + CH₃*; crystal: GaN; face: (10-10); cover of the other sites: none)", "what_changes": "the site", "here": "at two top atoms that face each other across a trough (bare Ga and bare N)"}, {"series": "dissociative adsorption, as the reaction changes (crystal: GaN; face: (10-10); cover of the other sites: none; at two top atoms that face each other across a trough (bare Ga and bare N))", "what_changes": "the reaction", "here": "Al(CH₃)₃(g) → Al(CH₃)₂* + CH₃*"}, {"series": "dissociative adsorption, as the crystal changes (reaction: Al(CH₃)₃(g) → Al(CH₃)₂* + CH₃*; face: (10-10); cover of the other sites: none; site: two top atoms that face each other across a trough)", "what_changes": "the crystal", "here": "GaN, at two top atoms that face each other across a trough (bare Ga and bare N)"}], "method": {"slab": "The slab has 6 atomic layers, and was built at the bulk's r²SCAN+rVV10 lattice constants. Its lowest two layers are held, as is the underside's ending of H. The top's reconstruction and cover were chosen, and weren't tested against others. For this record DFT relaxed all but the 48 held atoms of the slab's 112 (Ga₄₈N₄₈H₁₆), in a periodic cell of 12.71 by 10.35 Å at 90° (1.32 nm²) that is 25 Å high.", "dft": "Plane-wave PAW DFT in our DFT code, with a cutoff of 510 eV (around which the plane waves fade out), a 2×2 mesh of k-points shifted from Γ by 0.5 and 0.5 of a step, Gaussian smearing of 0.02 eV and a dipole correction. Each gas is one molecule in a box, at the same cutoff. Structures were converged on r²SCAN+rVV10's own forces, to 0.03 eV/Å unless a doubt says otherwise, by our optimiser, in which a learned potential only chooses the next point. Each energy is then a single point with a search for lower electronic states, magnetic ones included. The values in HSE06-D3(BJ), rev-vdW-DF2, RPBE and ωB97M-V are such single points on r²SCAN+rVV10's structures, and not those methods' own minima or saddles. RPBE has no dispersion term, so can put a state that dispersion binds, as it does a large adsorbed molecule, far too high.", "search": "Paths were searched with the potential PET-MAD (PET-MAD-S 1.6, learned from r²SCAN without spin), with D3(BJ) added. From 2 choices of reacting atoms it relaxed 112 poses with the bonds half made, tried to climb from 21 of them to saddles, and drove the bonds from 26 other starts, and found 16 paths, repeats included. The choices were of these sorts: Al(CH₃)₂ goes to the Ga atom and CH₃ to the N atom; Al(CH₃)₂ goes to the N atom and CH₃ to the Ga atom. One of the lowest paths was then tried in DFT. Each saddle has a negative curvature in DFT, and was followed down on both sides. A lower path, or another reaction altogether, may exist. Any barrier between the gas and the path's start wasn't searched for in DFT.", "zero_point_terms": "They are harmonic, from the vibrations of 15 atoms at and around the reacting bonds, with all the others held. Each is for r²SCAN+rVV10's own states, and needn't suit a method whose value is between others. None is given for a value whose free molecule isn't wholly among those atoms.", "warnings": "The optimiser's points go through the program's interface for dynamics, which can warn of a trajectory's energy whenever the search jumps to an unrelated structure. A real change of electronic state at a given structure shows against its single point, and is then listed as a doubt."}, "known_errors": ["This sort of step missed our check against measurements. Against 3 measured activation energies of hydrides' and HCl's sticking on Si(001) and Ge(001), with zero-point terms added and the lowest of our mechanisms for each, r²SCAN+rVV10 was off by 0.33 eV on average (98% of their mean size), and too low in each. On the same structures the error was 0.26 eV (77%) in HSE06-D3(BJ), 0.21 eV (62%) in rev-vdW-DF2, 0.19 eV (57%) in RPBE. An apparent activation energy of sticking is only a rough measure of the saddle's energy from the gas.", "In 94 random steps of this kind, a second search with two to four times the tries found a path more than 0.1 eV lower, or one with no barrier, in 6, where barriers averaged 1.0 eV. Six slower ones hadn't ended, and neither search can find a mechanism that wasn't among its routes.", "On our structures, mostly of non-metals, VASP's single points repeated 133 of r²SCAN+rVV10's barriers to 0.008 eV on average (1% of their mean size), and 159 reaction energies to 0.012 eV (1%). A finer k-mesh moved such values by under 0.01 eV on average (under 1%), and by 0.17 eV at most.", "Energies are electronic ones, extrapolated to no smearing, with no zero-point, thermal or entropy terms and no spin–orbit coupling. They hold for this slab and coverage, and the slab's size wasn't varied for this case."], "reacting_bonds": {"site_and_mechanism": "Al(CH₃)₂ goes to the N atom and CH₃ to the Ga atom", "bonds_to_form": ["Al113–N14", "C114–Ga2"], "bonds_to_break": ["Al113–C114"]}, "outcome": "One saddle was found on the path.", "values": [{"quantity": "barrier", "definition": "The energy of the saddle less that of the adsorbed complex. The path itself starts 0.05 eV above the latter, and no barrier between those two was calculated.", "eV": {"r²SCAN+rVV10": 0.08, "HSE06-D3(BJ)": 0.08, "rev-vdW-DF2": 0.08, "RPBE": 0.0, "ωB97M-V": 0.15}, "agreement": "The slab's 4 methods with dispersion span 0.07 eV.", "zero_point_term_to_add_eV": {"r²SCAN+rVV10": 0.02}}, {"quantity": "saddle's energy from the gas", "definition": "The energy of the saddle less that of the reactants apart. It's negative where the saddle lies below the gas's level.", "eV": {"r²SCAN+rVV10": -2.05, "HSE06-D3(BJ)": -2.2, "rev-vdW-DF2": -1.72, "RPBE": -0.62, "ωB97M-V": -2.08}, "agreement": "The slab's 4 methods with dispersion agree on the sign, and span 0.48 eV, or 23% of r²SCAN+rVV10's value. RPBE, without dispersion, has the same sign as r²SCAN+rVV10."}, {"quantity": "reverse barrier", "definition": "The energy of the saddle less that of the path's end.", "eV": {"r²SCAN+rVV10": 0.4, "HSE06-D3(BJ)": 0.4, "rev-vdW-DF2": 0.42, "RPBE": 0.5, "ωB97M-V": 0.43}, "agreement": "The slab's 4 methods with dispersion span 0.03 eV, or 7% of r²SCAN+rVV10's value.", "zero_point_term_to_add_eV": {"r²SCAN+rVV10": -0.02}}, {"quantity": "adsorption energy", "definition": "The energy of the adsorbed complex less that of the reactants apart. It's negative where the gas binds, before it reacts. Only places near the reacting sites were searched.", "eV": {"r²SCAN+rVV10": -2.13, "HSE06-D3(BJ)": -2.29, "rev-vdW-DF2": -1.8, "RPBE": -0.62, "ωB97M-V": -2.23}, "agreement": "The slab's 4 methods with dispersion agree on the sign, and span 0.49 eV, or 23% of r²SCAN+rVV10's value. RPBE, without dispersion, has the same sign as r²SCAN+rVV10."}, {"quantity": "reaction energy", "definition": "The energy of the path's end less that of the reactants apart. It's negative where the step releases energy. The product is the minimum in which this path ends, and may not be the lowest.", "eV": {"r²SCAN+rVV10": -2.45, "HSE06-D3(BJ)": -2.6, "rev-vdW-DF2": -2.14, "RPBE": -1.12, "ωB97M-V": -2.51}, "agreement": "The slab's 4 methods with dispersion agree on the sign, and span 0.46 eV, or 19% of r²SCAN+rVV10's value. RPBE, without dispersion, has the same sign as r²SCAN+rVV10."}], "rate_constants": {"about": "log₁₀ of rates in s⁻¹ over one saddle at one site, by harmonic transition-state theory. Each takes its method's energies, and r²SCAN+rVV10's quantum vibrations of the atoms that the zero-point terms cover, with those under 50 cm⁻¹ raised to that. The spread is that of the methods with dispersion. It isn't the whole error, since tunnelling, other paths, anharmonic motion and the other atoms' entropy are left out. None is given where a barrier is too low for the theory, or from a molecule that the method binds by under 3kT. They haven't been checked against measurements, and aren't rates of growth or etching.", "tables": [{"of": "From the adsorbed complex over the saddle. The molecule can desorb instead, so this doesn't rank gases by how readily they react.", "rates": [{"celsius": 700, "log10_per_second": {"r²SCAN+rVV10": 11.6, "HSE06-D3(BJ)": 11.6, "rev-vdW-DF2": 11.6, "RPBE": null, "ωB97M-V": 11.2}, "spread_in_decades": 0.4}, {"celsius": 900, "log10_per_second": {"r²SCAN+rVV10": 11.7, "HSE06-D3(BJ)": 11.7, "rev-vdW-DF2": 11.7, "RPBE": null, "ωB97M-V": 11.4}, "spread_in_decades": 0.3}, {"celsius": 1100, "log10_per_second": {"r²SCAN+rVV10": 11.7, "HSE06-D3(BJ)": 11.7, "rev-vdW-DF2": 11.7, "RPBE": null, "ωB97M-V": 11.5}, "spread_in_decades": 0.2}]}, {"of": "Backwards from the path's end over the saddle.", "rates": [{"celsius": 700, "log10_per_second": {"r²SCAN+rVV10": 10.8, "HSE06-D3(BJ)": 10.8, "rev-vdW-DF2": 10.7, "RPBE": 10.3, "ωB97M-V": 10.6}, "spread_in_decades": 0.2}, {"celsius": 900, "log10_per_second": {"r²SCAN+rVV10": 11.2, "HSE06-D3(BJ)": 11.1, "rev-vdW-DF2": 11.1, "RPBE": 10.7, "ωB97M-V": 11.0}, "spread_in_decades": 0.2}, {"celsius": 1100, "log10_per_second": {"r²SCAN+rVV10": 11.4, "HSE06-D3(BJ)": 11.4, "rev-vdW-DF2": 11.3, "RPBE": 11.0, "ωB97M-V": 11.3}, "spread_in_decades": 0.1}]}]}, "states": {"about": "All of these are r²SCAN+rVV10's, unless a key names another method. An atom's number is its place in the cell, and a bonded neighbour is any atom within about 1.3 times the sum of the covalent radii, which at a saddle can be a mere contact. Energies count from the surface before the step, with any arriving gas far away. An imaginary wavenumber is from DFT's curvature along a direction that the optimiser's model gave, so its size is a lower limit. Stiff vibrations are the harmonic ones above 1300 cm⁻¹, of the atoms around the reacting bonds alone. A slab's gap and edges are those of the whole thin slab at its k-points, surface states and underside included, so they aren't the material's own. Those points omit Γ, so they can overstate even the slab's gap, and serve only to compare states. Where a molecule has no bound empty level, its LUMO is a state of its box. The dipole is the whole cell's, and is positive where its positive end is on top.", "in_order": [{"state": "the surface before the step", "is": "a minimum", "bonded_neighbours_Å": {"Ga2": "N6 1.81, N22 1.90, N23 1.90", "N14": "Ga10 1.81, Ga18 1.88, Ga19 1.88"}, "bader_charges_e": {"Ga2": 1.55, "N14": -1.59}, "gap_eV": {"r²SCAN+rVV10": 2.66, "HSE06-D3(BJ)": 3.49}, "band_edges_from_the_vacuum_eV": {"r²SCAN+rVV10": {"highest_filled": -5.93, "lowest_empty": -3.26}, "HSE06-D3(BJ)": {"highest_filled": -6.32, "lowest_empty": -2.84}}, "dipole_e_Å": 0.14}, {"state": "the arriving gas", "is": "a molecule of AlC₃H₉", "lengths_Å": {"Al113–C114": 1.95}, "stiff_vibrations_per_cm": [1443, 1447, 3010, 3071, 3097], "bonded_neighbours_Å": {"Al113": "C122 1.95, C118 1.95, C114 1.95", "C114": "H116 1.09, H117 1.09, H115 1.10, Al113 1.95"}, "bader_charges_e": {"Al113": 2.35, "C114": -0.75}, "homo_lumo_gap_eV": {"r²SCAN+rVV10": 5.76, "HSE06-D3(BJ)": 6.41}}, {"state": "the adsorbed complex", "is": "a minimum off the path, the lowest that was found with the gas whole, which may lie at another site", "energy_eV": -2.13, "lengths_Å": {"Al113–C114": 2.0, "Al113–N14": 1.97, "Al113–Ga18": 3.19}, "stiff_vibrations_per_cm": [1432, 1462, 2896, 2946, 3064], "bonded_neighbours_Å": {"N14": "Ga10 1.87, Ga18 1.93, Ga19 1.93, Al113 1.97", "Ga18": "N13 1.88, N14 1.93, N22 1.93, N46 1.98", "Al113": "N14 1.97, C114 2.00, C122 2.01, C118 2.02", "C114": "H115 1.09, H116 1.11, H117 1.11, Al113 2.00"}, "bader_charges_e": {"N14": -1.8, "Ga18": 1.69, "Al113": 2.41, "C114": -0.67, "sum over the atoms from the gas": 0.05}, "gap_eV": {"r²SCAN+rVV10": 2.67, "HSE06-D3(BJ)": 3.51}, "dipole_e_Å": 0.01}, {"state": "the path's start", "is": "a minimum", "energy_eV": -2.08, "lengths_Å": {"Al113–N14": 1.97, "C114–Ga2": 2.61, "Al113–C114": 2.02}}, {"state": "the saddle", "is": "a saddle", "energy_eV": -2.05, "lengths_Å": {"Al113–N14": 1.97, "C114–Ga2": 2.3, "Al113–C114": 2.1}, "angles_deg": {"C114–Al113–N14": 92, "Al113–C114–Ga2": 123}, "imaginary_wavenumber_per_cm": 266, "stiff_vibrations_per_cm": [1353, 1427, 3029, 3200, 3227], "bonded_neighbours_Å": {"Ga2": "N6 1.84, N22 1.97, N23 1.97, C114 2.30", "N14": "Ga10 1.86, Ga19 1.97, Ga18 1.97, Al113 1.97", "Al113": "N14 1.97, C118 1.98, C122 1.98, C114 2.10", "C114": "H115 1.08, H117 1.09, H116 1.09, Al113 2.10, Ga2 2.30"}, "bader_charges_e": {"Ga2": 1.59, "N14": -1.8, "Al113": 2.4, "C114": -0.73, "sum over the atoms from the gas": 0.17}, "gap_eV": {"r²SCAN+rVV10": 2.5, "HSE06-D3(BJ)": 3.36}, "dipole_e_Å": 0.06}, {"state": "the path's end", "is": "a minimum", "energy_eV": -2.45, "lengths_Å": {"Al113–N14": 1.89, "C114–Ga2": 2.0, "Al113–C114": 2.47}, "stiff_vibrations_per_cm": [1490, 1520, 2924, 3014, 3096], "bonded_neighbours_Å": {"Ga2": "N6 1.87, N23 2.01, N22 2.01, C114 2.00", "N14": "Ga10 1.88, Ga18 1.99, Ga19 1.99, Al113 1.89", "Al113": "N14 1.89, C122 1.95, C118 1.95, C114 2.47", "C114": "H115 1.09, H117 1.10, H116 1.10, Ga2 2.00, Al113 2.47"}, "bader_charges_e": {"Ga2": 1.59, "N14": -1.84, "Al113": 2.4, "C114": -0.48, "sum over the atoms from the gas": 0.3}, "gap_eV": {"r²SCAN+rVV10": 2.2, "HSE06-D3(BJ)": 3.05}, "dipole_e_Å": 0.26}]}, "structures": {"about": "Positions in Å of the reacting groups and the atoms that hold them, with the vacuum along +z. The slab is periodic in its plane, so two bonded atoms may be printed a cell apart. The minima and saddles are r²SCAN+rVV10's.", "the path's start": "Ga2 4.77 2.71 13.81; N6 4.77 4.54 13.90; Ga10 4.77 -2.53 13.62; N14 4.77 -0.70 13.94; Ga18 3.17 -0.03 13.05; Ga19 6.37 -0.03 13.05; N22 3.20 1.91 13.00; N23 6.33 1.91 13.00; Al113 4.77 -0.63 15.91; C114 4.77 1.38 16.07; H115 4.77 1.95 17.00; H116 5.69 1.67 15.53; H117 3.84 1.66 15.53; C118 6.37 -1.63 16.55; H119 6.27 -1.85 17.61; H120 6.46 -2.63 16.07; H121 7.32 -1.12 16.39; C122 3.16 -1.63 16.55; H123 2.21 -1.11 16.39; H124 3.07 -2.62 16.07; H125 3.26 -1.85 17.62", "the saddle": "Ga2 4.76 2.70 13.92; N6 4.77 4.54 13.91; Ga10 4.77 -2.53 13.61; N14 4.77 -0.70 13.97; Ga18 3.17 -0.03 13.05; Ga19 6.37 -0.03 13.05; N22 3.20 1.91 13.01; N23 6.33 1.91 13.01; Al113 4.77 -0.60 15.94; C114 4.76 1.50 15.89; H115 4.76 2.17 16.73; H116 5.71 1.40 15.37; H117 3.81 1.39 15.37; C118 6.39 -1.46 16.65; H119 6.30 -1.58 17.74; H120 6.50 -2.49 16.26; H121 7.33 -0.94 16.44; C122 3.15 -1.48 16.65; H123 2.21 -0.96 16.44; H124 3.04 -2.50 16.25; H125 3.23 -1.61 17.73", "the path's end": "Ga2 4.77 2.67 14.03; N6 4.77 4.54 13.88; Ga10 4.77 -2.54 13.58; N14 4.76 -0.70 14.00; Ga18 3.15 -0.01 13.06; Ga19 6.38 -0.01 13.06; N22 3.21 1.92 13.01; N23 6.33 1.92 13.01; Al113 4.77 -0.61 15.89; C114 4.79 1.86 15.85; H115 4.82 2.62 16.65; H116 5.71 1.27 16.01; H117 3.86 1.30 16.05; C118 6.42 -1.16 16.78; H119 6.32 -1.03 17.86; H120 6.58 -2.24 16.62; H121 7.32 -0.66 16.44; C122 3.10 -1.09 16.80; H123 2.21 -0.60 16.42; H124 2.92 -2.17 16.71; H125 3.19 -0.89 17.87"}, "run_times": ["relaxations with the learned potential PET-MAD and D3(BJ) (112 atoms): 22 s on 8 vCPUs (Intel Xeon).", "search for the step's paths with the learned potential PET-MAD and D3(BJ) (125 atoms): 7,301 s on 16 vCPUs (AMD EPYC).", "r²SCAN+rVV10 relaxation in our DFT code, with the learned potential PET-MAD choosing the steps, 5 runs (112 to 125 atoms): 55 to 136 s each on 16 vCPUs (AMD EPYC, Intel Xeon).", "r²SCAN+rVV10 single point in our DFT code, with a search for lower electronic states, 8 runs (112 to 125 atoms): 89 to 392 s each on 16 vCPUs (AMD EPYC, Intel Xeon).", "r²SCAN+rVV10 relaxation of a molecule in our DFT code, with the learned potential PET-MAD choosing the steps (13 atoms): 23 s on 8 vCPUs (AMD EPYC).", "r²SCAN+rVV10 single point of a molecule in our DFT code, with a search for lower electronic states (13 atoms): 24 s on 8 vCPUs (AMD EPYC).", "r²SCAN+rVV10 search for saddles and their ends in our DFT code, with the learned potential PET-MAD choosing the steps (125 atoms): 1,601 s on 16 vCPUs (Intel Xeon).", "rev-vdW-DF2 single point of a molecule in our DFT code, with a search for lower electronic states (13 atoms): 16 s on 8 vCPUs (AMD EPYC).", "RPBE single point of a molecule in our DFT code, with a search for lower electronic states (13 atoms): 10 s on 8 vCPUs (AMD EPYC).", "HSE06-D3(BJ) single point of a molecule in our DFT code, with a search for lower electronic states (13 atoms): 24 s on 8 vCPUs (AMD EPYC).", "ωB97M-V single point of a molecule in our DFT code, with a search for lower electronic states (13 atoms): 51 s on 8 vCPUs (AMD EPYC).", "rev-vdW-DF2 single point in our DFT code, with a search for lower electronic states (112 atoms): 70 s on 16 vCPUs (AMD EPYC).", "RPBE single point in our DFT code, with a search for lower electronic states (112 atoms): 53 s on 16 vCPUs (AMD EPYC).", "HSE06-D3(BJ) single point in our DFT code, with a search for lower electronic states (112 atoms): 26 s on one H200.", "ωB97M-V single point in our DFT code, with a search for lower electronic states (112 atoms): 59 s on one H200.", "rev-vdW-DF2 single points on 3 structures in our DFT code, with a search for lower electronic states (125 atoms): 416 s on 16 vCPUs (Intel Xeon).", "RPBE single points on 3 structures in our DFT code, with a search for lower electronic states (125 atoms): 625 s on 16 vCPUs (Intel Xeon).", "HSE06-D3(BJ) single points on 3 structures in our DFT code, with a search for lower electronic states (125 atoms): 2,228 s on 16 vCPUs (AMD EPYC).", "ωB97M-V single points on 3 structures in our DFT code, with a search for lower electronic states (125 atoms): 13,332 s on 16 vCPUs (Intel Xeon 6975P-C).", "r²SCAN+rVV10 force constants by finite differences in our DFT code, 4 runs (112 to 125 atoms): 834 to 4,550 s each on 16 vCPUs (AMD EPYC, Intel Xeon).", "r²SCAN+rVV10 force constants by finite differences in our DFT code (13 atoms): 178 s on 8 vCPUs (AMD EPYC).", "search for the lowest product with the learned potential PET-MAD and D3(BJ) (125 atoms): 489 s on 16 vCPUs (AMD EPYC)."]}